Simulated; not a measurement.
{"property": "migration barrier of a dopant or an impurity", "host": "GeO2", "host_structure": "rutile", "guest": "Pd", "defect": "interstitial Pd", "charge": 2, "unpaired_electrons": 0, "choice_of_charge": "A rough first look in r²SCAN tried the charges +2, +1 and 0. This one was taken as the lowest of those over part of the gap. It needn't be the stable one at a given Fermi level.", "definition": "The highest point of the lowest path that was found on which the guest can travel without end in at least one direction, counted from the defect's lowest form (a form is a relaxed local minimum), at a fixed charge and spin. As for diffusion in equilibrium, the path needn't pass through that form, though a guest that starts there has to get out of it first. The guest may take a host atom's site while that atom stays beside it (within 3.3 Å for the lowest form, unless the path has a lower one, and about 4.7 Å on the way, or 0.3 Å more in the larger cell). It leaves out the energy to form the defect, and any trapping at others.", "method": "Plane-wave PAW DFT in our DFT code, on the host's r²SCAN lattice, with the supercell fixed and all atoms free. Forms were relaxed from many starts and joined by climbing-image elastic bands, in r²SCAN at 420 eV, in 96 sites with one mean-value k-point. The search then went on from its low forms and hops in 288 sites with one mean-value k-point. In all it took 155 relaxations and 122 bands in r²SCAN. r²SCAN's barrier is from single points on the deciding structures, at 520 eV with 2×2×2 k-points. HSE06's adds to each of those the change from r²SCAN to HSE06 in the 96-site cell, where both relaxed the forms and the bands. HSE06 had no search of its own. The barrier has no spin polarisation. Single points at 420 eV, with the searches' k-points, then tested the lowest form and the highest saddle against r²SCAN's triplet and, if that lay under 2.5 eV above, against a start with opposite spins. Warnings about magnetism can come from those. A charged cell has a uniform background, and no correction, which would nearly cancel in a barrier. There is no zero-point, thermal, spin–orbit or added dispersion term.", "known_errors": "Against measured barriers of interstitials, r²SCAN missed 13 in covalent semiconductors, mostly silicon, by 0.11 eV on average (at worst 0.75 too low); 5 of H, Li and He in TiO₂, SnO₂ and In₂O₃ by 0.42 eV on average (at worst 1.15 too low); and 10 loosely measured ones, most in nitrides, by 0.43 eV on average (at worst 1.15 too low). HSE06 did about as well. None was of a halogen or in HfO₂, ZrO₂ or Al₂O₃, and a measured barrier can include trapping or be along a harder direction. The search can miss a lower form or path. A second one, with other random starts and twice the effort, moved 3 of 97 barriers by over 0.1 eV. VASP, on the same structures, came within 0.02 eV of 18 r²SCAN barriers of closed-shell defects in hosts with a gap, on average, and 0.11 at worst.", "migration_barrier_eV": {"r2SCAN": 0.88, "HSE06": 0.89}, "r2SCAN_barrier_is_for_travel": "along [0 0 1]", "directions": {"about": "These are r²SCAN's as relaxed, and those by extent count from form A. Directions and planes are in the conventional cell, and stand for their equivalents, which together may span more dimensions than one path does. All but the lowest had a lighter search, and so are upper bounds.", "r2SCAN_barriers_by_extent_of_travel_eV": {"along [0 0 1]": 0.88, "in all three dimensions": 1.54}}, "path": {"about": "Structures and energies here are r²SCAN's as relaxed, before the final single points, and energies count from form A. A letter stands for all of a form's copies by symmetry, and a hop may be taken either way. Up to five of the lowest forms are listed, with those on the path. Other atoms than those named may lie well off their sites.", "forms": {"A": {"r2SCAN_energy_eV": 0.0, "is": "Pd between the sites. Nearest to the guest are 2 O at 1.90 Å and 4 O at 2.21 to 2.26 Å."}, "B": {"r2SCAN_energy_eV": 0.29, "is": "Pd between the sites, with a displaced Ge atom 2.3 Å from it. Nearest to the guest are 3 O at 1.88 to 1.97 Å, 1 O at 2.31 Å and 1 Ge at 2.32 Å."}, "C": {"r2SCAN_energy_eV": 1.09, "is": "Pd between the sites, with a displaced Ge atom 2.4 Å from it. Nearest to the guest are 3 O at 1.86 to 2.05 Å."}}, "hops": [{"hop": 1, "between": ["A", "A"], "largest_moves": "Pd by 1.4 Å", "r2SCAN_energies_along_it_eV": [0.0, 0.23, 0.88, 0.23, 0.0], "is_the_highest": true}], "a_sequence_of_hops_that_repeats": [1], "at_the_highest_saddle": "Nearest to the guest are 4 O at 2.00 Å."}, "other_spins_with_energies_over_this_lowest_form": [{"unpaired_electrons": 2, "lowest_form_eV": {"r2SCAN_in_the_smaller_cell": 0.2}, "top_of_its_path_eV": {"r2SCAN_in_the_smaller_cell": 1.44}}], "r2SCAN_as_relaxed_by_sites_in_the_supercell_eV": {"96": 0.88, "288": 0.88, "96, for the larger cell's form and saddle": 0.88}, "structures": {"about": "The cells are the host's r²SCAN ones. The atoms are those within 4.5 Å of the guest, in Å from it, as r²SCAN relaxed them. The saddle needn't lie beside the lowest form.", "space_group": "P4_2/mnm (136)", "conventional_cell_ang": [[4.41, 0.0, 0.0], [0.0, 4.41, 0.0], [0.0, 0.0, 2.87]], "supercell_ang": [[8.821, 8.821, 8.609], [8.821, -8.821, -8.609], [-8.821, 8.821, -8.609]], "lowest_form": ["Pd 0.00 0.00 0.00", "O -0.94 -1.66 0.00", "O 0.93 1.66 0.00", "O 1.42 -0.94 1.40", "O -1.43 0.93 -1.39", "O 1.46 -0.97 -1.42", "O -1.47 0.96 1.42", "Ge 2.52 -0.13 -0.01", "Ge -2.53 0.13 0.01", "Ge -0.01 2.42 1.47", "Ge 0.00 -2.42 -1.47", "Ge 0.00 2.43 -1.46", "Ge -0.01 -2.43 1.47", "O 0.83 1.37 -2.80", "O 0.83 1.37 2.81", "O -0.83 -1.37 -2.81", "O -0.84 -1.37 2.81", "O 0.89 -3.16 0.00", "O -0.91 3.16 0.00", "O 3.08 0.84 1.42", "O 3.08 0.85 -1.43", "O -3.09 -0.85 -1.42", "O -3.09 -0.85 1.43", "Ge 2.20 0.00 2.86", "Ge -2.21 0.00 -2.86", "Ge 2.20 -0.01 -2.87", "Ge -2.21 0.01 2.87", "O 3.67 -1.45 0.00", "O -3.68 1.44 0.00", "O 1.36 3.66 1.44", "O 1.36 3.66 -1.44", "O -1.37 -3.66 -1.44", "O -1.37 -3.66 1.44", "O -0.88 3.11 -2.89", "O 0.87 -3.11 2.89", "O -0.87 3.11 2.89", "O 0.86 -3.12 -2.89"], "highest_saddle": ["Pd 0.00 0.00 0.00", "O 0.99 -1.62 0.64", "O -1.62 -0.99 -0.64", "O -0.99 1.62 0.64", "O 1.62 0.99 -0.64", "Ge 0.08 -2.53 -0.75", "Ge 2.53 0.08 0.75", "Ge -2.53 -0.08 0.75", "Ge -0.08 2.53 -0.75", "O -1.39 -0.86 2.09", "O 0.86 -1.39 -2.09", "O 1.39 0.86 2.09", "O -0.86 1.39 -2.09", "Ge 0.00 -2.29 2.14", "Ge 2.29 0.00 -2.14", "Ge -2.29 0.00 -2.14", "Ge 0.00 2.29 2.14", "O -0.87 -3.13 0.70", "O 3.13 -0.87 -0.70", "O -3.13 0.87 -0.70", "O 0.87 3.13 0.70", "O 0.84 -1.35 3.53", "O -1.35 -0.84 -3.53", "O -0.84 1.35 3.53", "O 1.35 0.84 -3.53", "O -0.87 -3.10 -2.17", "O 3.10 -0.87 2.17", "O -3.10 0.87 2.17", "O 0.87 3.10 -2.17", "O 1.41 -3.70 -0.74", "O -3.70 -1.41 0.74", "O 3.70 1.41 0.74", "O -1.41 3.70 -0.74", "Ge 0.01 -2.19 -3.58", "Ge 2.19 0.02 3.57", "Ge -2.19 -0.01 3.57", "Ge -0.01 2.19 -3.57", "O 1.36 -3.60 2.14", "O -3.60 -1.36 -2.14", "O 3.60 1.36 -2.14", "O -1.36 3.60 2.14"]}, "warnings_in_any_run_including_those_set_aside": {"cutoff_below_recommended": "The cutoff of 420 eV is below the recommended 500 eV.", "changed_orbitals": "An atom's p, d or f electrons moved to other orbitals or atoms between two SCF runs.", "neb_electronic_states": "The barrier may be based on energies from two different electronic states.", "neb_end_point": "The last end point is at least 0.091 eV higher than another geometry on the same side of the energy maximum, so the barrier from this end point is underestimated.", "lost_moment": "An atom or the cell lost its initial magnetic moment.", "changed_spin": "The magnetic moment of an atom or the cell changed by 0.6 Bohr magnetons between two SCF runs.", "band_order_not_read": "Two electronic states cross at the path's highest point."}, "run_times": ["a first look at one charge, with several r²SCAN relaxations side by side, in our DFT code (97 atoms): 399 s on 16 vCPUs (AMD EPYC).", "a stretch of the search, which is many r²SCAN relaxations and elastic bands, in our DFT code, 5 runs (97 to 289 atoms): 3,953 to 6,570 s each on 16 vCPUs (AMD EPYC).", "r²SCAN single point, in our DFT code, 6 runs (97 atoms): 13 to 25 s each on 16 vCPUs (AMD EPYC).", "r²SCAN single point, at the higher cutoff and on the finer mesh, in our DFT code, 2 runs (289 atoms): 390 to 412 s each on 16 vCPUs (AMD EPYC).", "relaxations in r²SCAN and then in HSE06, in our DFT code (97 atoms): 117 s on 16 vCPUs (AMD EPYC).", "elastic bands in r²SCAN and then in HSE06, with their ends' relaxations, in our DFT code (97 atoms): 422 s on 16 vCPUs (AMD EPYC).", "HSE06 single point, in our DFT code (97 atoms): 61 s on 16 vCPUs (AMD EPYC).", "r²SCAN single points that test a closed shell against spin-polarised states, in our DFT code (289 atoms): 1,332 s on 16 vCPUs (AMD EPYC).", "r²SCAN and HSE06 single points that test a closed shell against spin-polarised states, in our DFT code, 2 runs (97 atoms): 449 to 480 s each on 16 vCPUs (AMD EPYC)."]}